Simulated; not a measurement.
{"formula": "PdAgAu6", "space_group": "P4/mmm", "property": "Bader charges", "method": {"name": "r²SCAN, with Bader's analysis of the density", "program": "our DFT code", "known_error": "In our tests on over 100 crystals, our DFT code's and VASP's mean charges of an element differed by 0.01 e in the median, and by about 0.3 e at most, in perchlorates, where our DFT code's match a calculation with all the electrons."}, "notes": ["A Bader charge is not an oxidation state: in a salt it's usually smaller, and in an alloy it also counts how the atoms share the space.", "Our own script averages the atoms' charges, and gives any maximum of the density on a bond between two like atoms of a non-metal or metalloid to those atoms.", "Electrons between the atoms, as in an electride, count as an atom's unless the density has a maximum there.", "The values leave out spin–orbit coupling."], "values": {"mean_charges_e": {"Pd": 0.08, "Ag": 0.31, "Au": -0.07}, "mean_basin_volumes_Å3": {"Pd": 15.5, "Ag": 15.0, "Au": 17.8}}, "structure": {"cell": {"a": 5.768, "c": 4.119}, "sites": [["Pd", "1a", 0, 0, 0], ["Ag", "1c", 0.5, 0.5, 0], ["Au", "2f", 0, 0.5, 0], ["Au", "4k", 0.248, 0.248, 0.5]], "relaxed_in": "r²SCAN", "starting_structure": "a calculated one from the Alexandria database"}, "ground_state": {"method": "r²SCAN", "program": "our DFT code", "energy_above_hull_meV_per_atom": 0, "magnetic_order": "none"}, "run_times": {"this_property": ["Our DFT code, r²SCAN single point with Bader charges (8 atoms, 648 k-points): 26 s on 4 vCPUs (AMD EPYC)."]}}